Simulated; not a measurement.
{"formula": "La3TaN4", "space_group": "Pmn2_1", "property": "relaxed structure and formation energy", "method": {"name": "r²SCAN", "program": "dft", "known_error": "On compounds other than oxides and halides in our tests, it missed measured formation enthalpies by 0.06 eV per atom and volumes by 1.6% on average. Its competing phases and elements may have used any of our builds. Put on one zero, their energies agreed within 0.13 meV per atom in nine of ten, but about one magnetic run in fifty ended in another state."}, "notes": ["A learned potential took the relaxation's first steps, and DFT finished it. No distortion of lower symmetry was looked for, except any that an order of spins or orbitals brings, so the crystal may be unstable against one.", "The values with spin–orbit coupling rest on a further run, with no atom moved and the spins started along c. All the others leave it out.", "In our tests the cohesive energies of 22 transition metals missed by 0.4 eV per atom on average, and a compound carries its elements' errors in proportion.", "A label such as La1 counts that element's sites, in the structure's order.", "The formation energy is relative to double hcp La, bcc Ta and N₂ molecules.", "Our list of phases has no other structure of this formula, so none was compared.", "Its gap is called direct or indirect in the zone of the magnetic cell, which is twice as large as the crystal's primitive cell and folds its bands.", "r²SCAN can choose the wrong magnetic order, or give one to a crystal that really has none."], "caution": "Some of these results are doubtful; see the notes after them.", "structure": {"cell": {"a": 7.852, "b": 7.124, "c": 5.534}, "sites": [["La", "2a", 0, 0.1581, 0], ["La", "4b", 0.2496, 0.3467, 0.4978], ["Ta", "2a", 0, 0.8363, 0.5397], ["N", "2a", 0, 0.111, 0.4773], ["N", "2a", 0, 0.8337, 0.889], ["N", "4b", 0.2124, 0.7029, 0.4637]], "relaxed_in": "r²SCAN", "before_relaxation": {"source": "a calculated one from the Alexandria database", "space_group": "Pmn2_1", "cell": {"a": 7.946, "b": 7.08, "c": 5.522}, "sites": [["La", "2a", 0, 0.1574, 0], ["La", "4b", 0.2494, 0.3416, 0.496], ["Ta", "2a", 0, 0.8329, 0.5383], ["N", "2a", 0, 0.1131, 0.4773], ["N", "2a", 0, 0.8334, 0.8902], ["N", "4b", 0.2151, 0.6977, 0.4751]]}}, "values": {"formation_energy_eV_per_atom": -1.476, "energy_above_hull_meV_per_atom": 46, "cohesive_energy_eV_per_atom": 6.34, "band_gap_eV": 0.11, "gap_is_direct": false, "least_direct_gap_eV": 0.28, "density_g_per_cm3": 7.01, "volume_Å3_per_atom": 19.35, "magnetic_order": "antiferromagnetic", "kind_of_order_is_decided_in_this_method": true, "net_moment_μB_per_formula_unit": 0.0, "formation_energy_with_spin_orbit_eV_per_atom": -1.476, "band_gap_with_spin_orbit_eV": 0.11, "dimensions_of_bonding": 3, "is_polar": true, "nearest_neighbours_Å": {"Ta–N": 1.93, "La–N": 2.39}, "neighbours": {"La1": "5 N at 2.39 to 2.91 Å, 4 Ta (1 at 3.43, 1 at 3.77 and 2 at 3.93 Å) and 8 La at 3.64 to 4.10 Å [distorted LaN₅ trigonal bipyramid]", "La2": "5 N (4 at 2.42 to 2.62 and 1 at 2.99 Å), 3 Ta (1 at 3.46, 1 at 3.82 and 1 at 4.01 Å) and 8 La at 3.53 to 4.10 Å [distorted LaN₅ trigonal bipyramid]", "Ta": "4 N (1 at 1.93, 2 at 1.97 and 1 at 1.99 Å) and 6 La at 3.43 to 3.82 Å", "N1": "1 Ta at 1.99 Å and 4 La (2 at 2.58, 1 at 2.66 and 1 at 2.91 Å)", "N2": "1 Ta at 1.93 Å and 3 La (1 at 2.39 and 2 at 2.42 Å)", "N3": "1 Ta at 1.97 Å and 4 La (3 at 2.47 to 2.62 and 1 at 2.99 Å)"}, "lowest_mixture_of_other_formulas": [{"formula": "La3Ta2N6", "space_group": "I4/mmm", "share_of_atoms": 0.55, "formation_energy_eV_per_atom": -1.643, "structure_is_from": "the Materials Project"}, {"formula": "La6N5", "space_group": "C2/m", "share_of_atoms": 0.412, "formation_energy_eV_per_atom": -1.408, "structure_is_from": "Alexandria"}, {"formula": "Ta2N", "space_group": "P-31m", "share_of_atoms": 0.037, "formation_energy_eV_per_atom": -1.035, "structure_is_from": "the Materials Project"}], "energy_above_that_mixture_meV_per_atom": 46}, "notes_on_the_results": {"notes": ["The hull is built from a list of measured and predicted phases of these elements, in the same method. Most of those were relaxed by a learned potential and then loosely by DFT, which in a few left the potential's cell as it was. Unlike the crystal, the competing phases and elements weren't searched for opposed orders of spins that no one atom holds, which could lower some of them.", "Through its 5 N, each La shares edges with 4 La and 1 Ta, and corners with 6 La (La–N–La 99 to 166°) and 3 Ta. Through its 4 N, Ta shares edges with 3 La, and corners with 9 La.", "Each spin is spread over several atoms or lies between them. The spin density's absolute value adds up to 1.37 μB per formula unit, and the moments within atomic spheres, without their signs, to 0.20. The state that counts as parallel spins has a net moment of 1.69 μB per formula unit.", "Spin–orbit coupling changes the gap by at most a third, and on average narrows the direct gaps by under a third of the least one, so the bands are taken not to be inverted by it. Its band edges weren't searched for again with spin–orbit coupling, so its gap with that may be too wide."]}, "run_times": {"relaxation_and_ground_state": ["The learned potential PET-MAD, first guess at the structure, which DFT may not use (16 atoms): 10 s on 4 vCPUs (AMD EPYC).", "r²SCAN single point, 2 runs (16 atoms): 28 s (36 k-points, spin-polarised) and 44 s (160 k-points, light settings) on 4 vCPUs.", "r²SCAN single point, 10 runs: from 19 s (16 atoms, 160 k-points, spin-polarised, light settings) to 45 s (32 atoms, 80 k-points, spin-polarised, light settings) on 16 vCPUs (AMD EPYC), summing to 4.8 min.", "r²SCAN relaxation, 2 runs (16 atoms, 120 k-points, 8 steps): 27 s and 52 s (spin-polarised) on 16 vCPUs (AMD EPYC).", "r²SCAN single point, 26 runs (spin-polarised): from 33 s (16 atoms, 48 k-points, light settings) to 7.7 min (32 atoms, 150 k-points) on 4 vCPUs (Intel Xeon), summing to 56 min.", "r²SCAN single point, 2 runs (32 atoms, spin-polarised): 4.1 min (192 k-points) and 4.6 min (150 k-points) on 16 vCPUs (Intel Xeon).", "r²SCAN single point (32 atoms, 140 k-points, spin-polarised): 14 min on 4 vCPUs (Intel Xeon).", "r²SCAN relaxation, 3 runs (32 atoms, spin-polarised): from 2.9 min (4×4×4 k-mesh, 6 steps) to 6.5 min (192 k-points, 2 steps) on 16 vCPUs (Intel Xeon), summing to 15 min.", "r²SCAN single point with band energies, 3 runs (32 atoms, 192 k-points, spin-polarised): from 2.6 min (bands at 10 k-points) to 7.6 min (bands at 75 k-points) on 16 vCPUs (Intel Xeon), summing to 14 min.", "r²SCAN single point with band energies (32 atoms, 3×3×3 k-mesh, bands at 14 k-points, spin-polarised): 5.7 min on 4 vCPUs (Intel Xeon).", "r²SCAN+SOC single point with band energies (32 atoms, 3×3×3 k-mesh, bands at 14 k-points): 9.8 min on 16 vCPUs (Intel Xeon).", "Together these used 19 vCPU-hours."]}}